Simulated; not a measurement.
{"formula": "LaYCu2O2Te2", "space_group": "P4mm", "property": "phonon spectrum", "method": {"name": "harmonic phonons by finite displacements in r²SCAN", "program": "Our DFT code for the forces and phonopy 4.13 for the interpolation, with our own scripts for the force constants and sums", "known_error": "In our tests of r²SCAN, 11 of 136 crystals with a measured structure had an imaginary mode, and in 7 crystals whose lowest mode was at 20i to 73i cm⁻¹, VASP's lay within 9 cm⁻¹ of it."}, "notes": ["The force constants are from frozen waves at 7 distinct wavevectors, on a superlattice that is at least 11 Å across.", "The LO–TO splitting is from Born charges and ε∞ found by perturbation theory in our DFT code with r²SCAN.", "The optical frequencies at Γ are without the shift of the longitudinal modes.", "The zone's boundary is listed only where a wave doubles the cell.", "The dispersion's lines are in the reciprocal axes of the conventional cell, and run from Γ up to the wave that doubles the primitive cell. A point with * is interpolated, which is least sure for the lowest branches, and can make a real mode imaginary. At ζ = 0 the longitudinal modes have their shift for that direction.", "A negative frequency is an imaginary one.", "The values leave out spin–orbit coupling.", "The remaining notes are on the crystal's structure and ground state.", "r²SCAN puts Cu's and Ag's filled d levels too high, so such a compound's gap is typically 0.6 to 1.1 eV too narrow, and can close.", "With spin–orbit coupling a gap in r²SCAN is usually too narrow, so it needn't be nearer the real one than the gap without."], "caution": "Some of these results are doubtful; see the notes after them.", "values": {"has_imaginary_modes": true, "most_imaginary_frequency_cm-1": -11, "most_imaginary_at": "Z", "highest_frequency_cm-1": 530, "optical_frequencies_at_gamma_cm-1": [34, 34, 61, 61, 85, 108, 115, 115, 131, 131, 141, 142, 142, 148, 203, 309, 309, 318, 425, 443, 443], "highest_longitudinal_frequency_at_gamma_cm-1": 527, "frequencies_at_zone_boundary_cm-1": {"Z": [-11, -11, 36, 36, 59, 63, 63, 66, 108, 113, 113, 132, 132, 141, 141, 149, 159, 204, 310, 310, 317, 442, 442, 527], "R": [21, 39, 55, 56, 76, 79, 90, 103, 109, 119, 125, 129, 146, 148, 150, 154, 200, 208, 331, 336, 379, 382, 462, 465], "X": [21, 39, 52, 55, 76, 81, 95, 107, 110, 119, 125, 129, 145, 147, 150, 152, 200, 207, 335, 339, 379, 383, 458, 461], "A": [39, 44, 57, 57, 93, 95, 115, 120, 120, 138, 138, 147, 151, 155, 155, 157, 227, 227, 288, 291, 300, 300, 520, 528], "M": [40, 44, 56, 56, 93, 95, 117, 120, 120, 138, 138, 148, 150, 152, 152, 155, 227, 227, 288, 291, 300, 300, 521, 530]}, "dispersion_cm-1": {"(ζ, 0, 0)": {"ζ = 0": [0, 0, 0, 34, 34, 61, 65, 85, 108, 115, 127, 131, 132, 141, 142, 143, 148, 203, 309, 318, 395, 425, 443, 443], "ζ = 1/8*": [15, 22, 36, 41, 47, 67, 71, 81, 105, 116, 131, 132, 139, 141, 142, 147, 152, 198, 314, 318, 404, 409, 438, 453], "ζ = 1/4*": [29, 39, 39, 55, 60, 79, 83, 91, 101, 117, 130, 136, 140, 144, 146, 148, 175, 194, 319, 330, 378, 426, 428, 462], "ζ = 3/8*": [25, 40, 53, 57, 63, 87, 92, 101, 107, 118, 128, 131, 143, 146, 148, 150, 194, 201, 325, 354, 354, 406, 447, 465], "ζ = 1/2": [21, 39, 52, 55, 76, 81, 95, 107, 110, 119, 125, 129, 145, 147, 150, 152, 200, 207, 335, 339, 379, 383, 458, 461]}, "(ζ, ζ, 0)": {"ζ = 0": [0, 0, 0, 34, 34, 61, 65, 85, 108, 115, 127, 131, 132, 141, 142, 143, 148, 203, 309, 318, 395, 425, 443, 443], "ζ = 1/8*": [20, 36, 42, 49, 50, 69, 77, 82, 99, 125, 132, 135, 140, 142, 145, 149, 154, 195, 302, 320, 395, 425, 426, 464], "ζ = 1/4*": [40, 47, 56, 56, 73, 76, 89, 94, 116, 131, 135, 142, 144, 146, 148, 152, 185, 203, 293, 317, 356, 380, 474, 493], "ζ = 3/8*": [41, 45, 56, 58, 88, 93, 98, 112, 123, 136, 137, 146, 149, 150, 152, 154, 214, 220, 288, 307, 320, 321, 509, 519], "ζ = 1/2": [40, 44, 56, 56, 93, 95, 117, 120, 120, 138, 138, 148, 150, 152, 152, 155, 227, 227, 288, 291, 300, 300, 521, 530]}, "(0, 0, ζ)": {"ζ = 0": [0, 0, 0, 34, 34, 61, 61, 95, 108, 115, 115, 131, 131, 141, 142, 142, 164, 203, 309, 309, 318, 443, 443, 527], "ζ = 1/8*": [-4, -4, 16, 34, 34, 61, 61, 92, 108, 114, 114, 131, 131, 142, 142, 142, 164, 203, 309, 309, 318, 443, 443, 527], "ζ = 1/4*": [-7, -7, 33, 35, 35, 62, 62, 85, 108, 114, 114, 132, 132, 142, 142, 145, 162, 204, 310, 310, 318, 443, 443, 527], "ζ = 3/8*": [-10, -10, 35, 35, 48, 63, 63, 75, 108, 113, 113, 132, 132, 141, 141, 148, 160, 204, 310, 310, 317, 442, 442, 527], "ζ = 1/2": [-11, -11, 36, 36, 59, 63, 63, 66, 108, 113, 113, 132, 132, 141, 141, 149, 159, 204, 310, 310, 317, 442, 442, 527]}}, "density_of_states": {"bin_width_cm-1": 40, "percent_of_modes": [5, 17, 15, 29, 4, 4, 0, 6, 6, 3, 2, 4, 3, 0], "percent_imaginary": "<0.1"}, "mean_frequency_cm-1": null, "zero_point_energy_meV_per_atom": null, "vibrational_entropy_J_per_K_mol_atoms": null, "isochoric_heat_capacity_J_per_K_mol_atoms": null}, "structure": {"cell": {"a": 4.079, "c": 9.401}, "sites": [["La", "1a", 0, 0, 0], ["Y", "1b", 0.5, 0.5, 0.24], ["Cu", "2c", 0.5, 0, 0.6211], ["O", "2c", 0.5, 0, 0.1323], ["Te", "1a", 0, 0, 0.4416], ["Te", "1b", 0.5, 0.5, 0.7997]], "relaxed_in": "r²SCAN", "starting_structure": "a calculated one from the Open Quantum Materials Database"}, "ground_state": {"method": "r²SCAN", "program": "our DFT code", "energy_above_hull_meV_per_atom": 38, "magnetic_order": "none"}, "notes_on_the_results": {"notes": ["There are imaginary modes at 1 of the 7 wavevectors that were calculated. The lowest calculated mode is 11i cm⁻¹ at Z. It has 31% of its kinetic energy on Te, 28% on Cu, 22% on La and 15% on Y, and moves the atoms mostly perpendicular to c. Cu moves furthest. So the crystal would probably distort at 0 K, unless zero-point motion prevents it. Heat can make such a structure stable, which harmonic phonons can't show.", "The sums over the modes don't count as values, since they need every mode to be real. With every imaginary mode taken as a real one of the same size, the sums over the zone give a mean frequency of 181 cm⁻¹, a zero-point energy of 33.6 meV per atom, and at 298 K an entropy of 36.1 and a heat capacity of 22.9 J/(K·mol of atoms). The lowest gap in the spectrum runs from 227 to 288 cm⁻¹."]}, "run_times": {"this_property": ["Our DFT code, r²SCAN single point, 13 runs (8 atoms, 144 k-points): 21 to 40 s each on 4 vCPUs (Intel Xeon), summing to 7.9 min.", "Our DFT code, r²SCAN single point, 44 runs: from 8 s (16 atoms, 72 k-points) to 84 s (32 atoms, 36 k-points) on 16 vCPUs, summing to 22 min.", "Our DFT code, r²SCAN DFPT permittivity and Born charges with their ground state (8 atoms, 100 k-points, further k-points of its own for the field's response): 92 s on 4 vCPUs (Intel Xeon).", "phonopy, phonon spectrum and thermal properties from given force constants (8 atoms): 2 s on 4 vCPUs (AMD EPYC).", "phonopy, phonon density of states from given force constants (8 atoms): 2 s on 4 vCPUs (AMD EPYC).", "phonopy, phonon dispersion from given force constants (8 atoms): 2 s on 4 vCPUs (AMD EPYC).", "Together these used 6.5 vCPU-hours."]}}